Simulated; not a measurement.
{"formula": "Mg3P2", "space_group": "Ia-3", "property": "point defect", "of": {"defect": "P vacancy", "site": ["P", "8a", 0, 0, 0]}, "method": {"name": "DD-RSH-CAM supercell at one k-point, with the atoms held where r²SCAN left them after a search in PBEsol, and corrected for its size", "program": "VASP 6.6.1, with our DFT code for the band gap and the permittivities, and pydefect 0.10.1 for the correction", "known_error": "Seven anion vacancies' levels were 0.2 eV from measured ones on average."}, "notes": ["Charges from +3 to −1 were calculated, in a supercell of 80 atoms whose images lie 12.0 Å apart. There, at one mean-value k-point, away from Γ, VASP relaxed twelve defect structures with PBEsol, and then, with r²SCAN, the best at each charge that the defect held. A relaxation stops, often at its first step in the second functional, once it is predicted to gain under 4 meV more in the first or 8 meV in the second, and that gain is counted. One that runs out of steps may have up to 50 meV left. The size correction (after Kumagai and Oba) uses a static permittivity of 11.0. Of two sites it is on the one that is lowest at a charge of +3, by 0.15 eV in PBEsol. Its other charges were started only there, and on another site its levels may differ.", "The remaining notes are on the crystal's structure and ground state.", "The gap in r²SCAN is typically 20 to 30% too narrow, by our tests."], "structure": {"cell": {"a": 12.011}, "sites": [["Mg", "48e", 0.1038, 0.1362, 0.6299], ["P", "8a", 0, 0, 0], ["P", "24d", 0.2737, 0, 0.25]], "relaxed_in": "r²SCAN", "starting_structure": "a measured one from the Crystallography Open Database"}, "values": {"host_band_gap_eV": 2.57, "stable_charges": [3, 2, 1, 0, -1], "transition_levels": [{"charges": "+3/+2", "above_valence_band_eV": 0.72, "below_conduction_band_eV": 1.85}, {"charges": "+2/+1", "above_valence_band_eV": 0.88, "below_conduction_band_eV": 1.7}, {"charges": "+1/0", "above_valence_band_eV": 2.31, "below_conduction_band_eV": 0.26}, {"charges": "0/-1", "above_valence_band_eV": 2.54, "below_conduction_band_eV": 0.03}]}, "ground_state": {"method": "r²SCAN", "program": "our DFT code", "energy_above_hull_meV_per_atom": 0, "magnetic_order": "none"}, "notes_on_the_results": {"notes": ["VASP then ran DD-RSH-CAM on five of the defect's structures and on the perfect cell, with the atoms held. Those are the states that were stable in r²SCAN or might become so, and the hybrid hasn't tested any other charge. The valence-band top is the perfect cell's highest level, moved by r²SCAN's step from its k-point to the true top, and the gap of 2.6 eV is DD-RSH-CAM's by our DFT code. DD-RSH-CAM's share of exact exchange falls from 100% at short range to 16% at long range, which is the inverse of the crystal's electronic permittivity, and is half way between at 0.4 Å.", "As the Fermi level rises through the gap, the defect's charge goes from +3 to +2, then +1, then 0, then −1. (+3/+2) lies 0.72 eV above the valence-band top and 1.85 eV below the conduction-band bottom. (+2/+1) lies 0.88 eV above the valence-band top and 1.70 eV below the conduction-band bottom. (+1/0) lies 2.31 eV above the valence-band top and 0.26 eV below the conduction-band bottom. (0/−1) lies 2.54 eV above the valence-band top and 0.03 eV below the conduction-band bottom.", "Counting from the valence-band top, the study from r²SCAN's energies, in HSE06's gap of 2.2 eV, has (+3/+2) at 0.46 eV; (+2/+1) at 0.72 eV; (+1/0) at 2.17 eV. That puts (+3/+2) 1.78 eV, (+2/+1) 1.52 eV and (+1/0) 0.08 eV below HSE06's conduction-band bottom.", "At a charge of +3, its 6 nearest Mg (at first 2.58 Å away) move about 0.5 Å outwards. At a charge of +2, with one unpaired electron, its 6 nearest Mg (at first 2.58 Å away) move about 0.25 Å outwards. At a charge of +1, its 6 nearest Mg (at first 2.58 Å away) move about 0.05 Å outwards. At a charge of 0, with one unpaired electron, its 6 nearest Mg (at first 2.58 Å away) move about 0.1 Å inwards. At a charge of −1, its 6 nearest Mg (at first 2.58 Å away) move about 0.2 Å inwards.", "The charges +2 and 0 are stable by 0.11 eV at most, which is within this method's error, so they may not all be stable. The level (0/−1) lies so near the conduction-band bottom that the charge −1 may not be stable."]}, "run_times": {"this_property": ["Our DFT code, r²SCAN DFPT permittivity and Born charges with their ground state (40 atoms, 3×3×3 k-mesh, further k-points of its own for the field's response): 58 s on 16 vCPUs (AMD EPYC).", "Our DFT code, RPA@r²SCAN dielectric matrix at one q-point with its ground state (40 atoms, 1 k-point, 3,614 empty bands, 100 eV screening cutoff): 4.2 min on 16 vCPUs (AMD EPYC).", "Our DFT code, DD-RSH-CAM single point (40 atoms, 3×3×3 k-mesh): 1.9 min on 32 vCPUs (AMD EPYC).", "Our DFT code, r²SCAN single point (40 atoms, 3×3×3 k-mesh): 14 s on 4 vCPUs (AMD EPYC).", "Our DFT code, HSE06 single point (40 atoms, 3×3×3 k-mesh): 93 s on 32 vCPUs (AMD EPYC).", "Our DFT code, r²SCAN single point with band energies (40 atoms, 3×3×3 k-mesh, bands at 4 k-points): 8 s on 16 vCPUs (AMD EPYC).", "Our DFT code, r²SCAN DFPT Γ-point phonons, permittivity and Born charges with their ground state (40 atoms, 3×3×3 k-mesh, further k-points of its own for the field's response): 2.4 min on 16 vCPUs (AMD EPYC).", "pydefect, finite-size charge corrections, 17 runs: 2 to 4 s each on 4 vCPUs, summing to 40 s.", "Its runs, timed or not, include those on the perfect crystal, and the semilocal search for the defect's structures."]}}